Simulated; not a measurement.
{"formula": "Y3Ga5O12", "space_group": "Ia-3d", "property": "a calculation that gave no result", "of": "a U for most anions' p and metals' d shells, and the gap", "method": {"name": "ACBN0, starting from the crystal as relaxed in r²SCAN", "program": "Octopus 16.4", "in_general": "ACBN0 gives most anions' p shells and most metals' filled or filling d shells a U, from their Hartree–Fock energy, self-consistently in PBEsol without spin–orbit coupling. Its orbitals aren't orthogonalised, which can change gaps by 1 eV. A magnet starts from its ground state's order, and its orbitals' states aren't searched. On 67 crystals, four magnetic, our tests missed measured gaps by 0.5 eV on average, and by up to 2.4. Our own scripts read the gaps from them."}, "notes": ["Its times may leave out other runs that it had begun."], "structure": {"cell": {"a": 12.282}, "sites": [["Y", "24c", 0.125, 0, 0.25], ["Ga", "16a", 0, 0, 0], ["Ga", "24d", 0.375, 0, 0.25], ["O", "96h", 0.0276, 0.0552, 0.6499]], "relaxed_in": "r²SCAN", "starting_structure": "a measured one from the Crystallography Open Database"}, "notes_on_the_results": {"notes": ["The calculation was stopped at our limit on time or memory, which doesn't show that ACBN0 fails here."]}, "run_times": {"this_calculation": ["Octopus, PBEsol ACBN0 self-consistent DFT+U ground state, unfinished (80 atoms, 2×2×2 k-mesh, 64×64×64 real-space grid): 9.8 h on 60 vCPUs (Intel Xeon)."]}}